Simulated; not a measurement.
{"formula": "CuZn2AlSe4", "space_group": "I-42m", "property": "Seebeck coefficient against doping and temperature", "of": {"carriers": "electrons"}, "method": {"name": "Boltzmann equation at a constant relaxation time, on HSE06's bands with spin–orbit coupling, as our own script fitted them to its levels and r²SCAN's", "program": "The DFT code and BoltzTraP2 26.3.1"}, "notes": ["BoltzTraP2 interpolated the bands from 139 k-points that symmetry leaves distinct, and misses further points near the edges by about 2 meV.", "Each mass is that of one parabolic band with as many electrons and the same conductivity or Seebeck coefficient.", "The values without an axis are for grains of all orientations side by side.", "While one sign of carrier conducts, the coefficient depends on how the relaxation time changes with energy, and not on its length. The second set of values has scattering in proportion to the density of states, which in doped crystals missed measurements by more, nearly always falling short, and sometimes had the wrong sign.", "The highest power factor is sought among the dopings of 10¹⁷ to 10²¹ per cm³ that give the coefficient the carriers' own sign, and leave the Fermi level within 0.5 eV of the gap.", "Doping only moves the Fermi level in the static crystal's bands, which is crude at 10²¹ per cm³. Phonon drag and polarons are left out, and whether the crystal can be so doped or so heated isn't calculated.", "The remaining notes are on the crystal's structure and ground state.", "r²SCAN puts Cu's and Ag's filled d levels too high, so such a compound's gap is typically 0.6 to 1.1 eV too narrow, and can close."], "caution": "Some of these results are doubtful; see the notes after them.", "structure": {"cell": {"a": 5.633, "c": 11.182}, "sites": [["Cu", "2a", 0, 0, 0], ["Zn", "4d", 0, 0.5, 0.25], ["Al", "2b", 0, 0, 0.5], ["Se", "8i", 0.2485, 0.2485, 0.3781]], "relaxed_in": "r²SCAN", "starting_structure": "a calculated one, made by putting other elements into a structure from the Materials Project or the Crystallography Open Database and relaxing it with the learned potential PET-OMat"}, "values": {"net_doping_per_cm3": [1e+18, 1e+19, 1e+20, 1e+21], "seebeck_coefficient_microvolt_per_K": {"300 K": [-252, -92, -24, null], "600 K": [-341, -160, -48, null], "900 K": [-396, -208, -72, null]}, "seebeck_coefficient_with_scattering_by_density_of_states_microvolt_per_K": {"300 K": [-204, -59, -7, null], "600 K": [-288, -113, -16, null], "900 K": [-339, -153, -27, null]}, "seebeck_coefficient_by_axis_microvolt_per_K": {"a": {"300 K": [-252, -93, -24, null], "600 K": [-342, -160, -48, null], "900 K": [-397, -208, -73, null]}, "c": {"300 K": [-252, -92, -24, null], "600 K": [-341, -159, -48, null], "900 K": [-396, -207, -72, null]}}, "conductivity_over_relaxation_time_1e18_per_ohm_m_s": {"300 K": [0.18, 1.7, 13, null], "600 K": [0.17, 1.6, 13, null], "900 K": [0.16, 1.6, 12, null]}, "conductivity_over_relaxation_time_by_axis_1e18_per_ohm_m_s": {"a": {"300 K": [0.18, 1.7, 13, null], "600 K": [0.17, 1.6, 13, null], "900 K": [0.16, 1.6, 12, null]}, "c": {"300 K": [0.18, 1.7, 13, null], "600 K": [0.17, 1.6, 13, null], "900 K": [0.16, 1.5, 12, null]}}, "fermi_level_above_the_conduction_band_bottom_eV": {"300 K": [0.0, 0.1, 0.43, null], "600 K": [-0.07, 0.08, 0.43, null], "900 K": [-0.16, 0.04, 0.41, null]}, "conductivity_mass_in_electron_masses": {"300 K": [0.16, 0.16, 0.22, null], "600 K": [0.17, 0.17, 0.22, null], "900 K": [0.18, 0.18, 0.23, null]}, "seebeck_mass_in_electron_masses": {"300 K": [0.15, 0.15, 0.17, null], "600 K": [0.15, 0.16, 0.17, null], "900 K": [0.16, 0.16, 0.18, null]}, "highest_power_factor_over_relaxation_time_1e10_W_per_m_K2_s": {"300 K": 1.6, "600 K": 4.2, "900 K": 7.6}, "doping_at_that_power_factor_per_cm3": {"300 K": 5e+18, "600 K": 1e+19, "900 K": 3e+19}, "seebeck_coefficient_at_that_power_factor_microvolt_per_K": {"300 K": -135, "600 K": -134, "900 K": -138}, "gap_of_these_bands_eV": 2.18}, "ground_state": {"method": "r²SCAN", "program": "dft", "energy_above_hull_meV_per_atom": 0, "magnetic_order": "none"}, "notes_on_the_results": {"notes": ["The bands are r²SCAN's, corrected by a fit to HSE06's own levels at 36 k-points. Near the edges the fit misses a point that is left out of it by about 4 meV, on average.", "The bands have a gap of 2.18 eV, against a gap of 1.44 eV in r²SCAN with spin–orbit coupling.", "Within 0.3 eV of their bottom, the conduction bands have minima at Γ (one valley).", "A null Seebeck coefficient at one doping is where the Fermi level would lie over 0.5 eV beyond the gap, which wasn't calculated."], "on_the_method": {"known_error": "In our only tests with gaps over 1 eV in r²SCAN, on three oxides and TiCoSb, whose gaps reach 2.2 eV, it fell short of all 14 measured coefficients, typically by a third."}}, "run_times": {"this_property": ["r²SCAN+SOC single point with band energies, 4 runs (8 atoms, 75 k-points): from 14 s (bands at 28 k-points) to 27 s (bands at 71 k-points) on 16 vCPUs (AMD EPYC), summing to 74 s.", "r²SCAN+SOC single point with band energies, 3 runs (8 atoms, 75 k-points): from 28 s (bands at 6 k-points) to 35 s (bands at 13 k-points) on 4 vCPUs (AMD EPYC), summing to 93 s.", "Gaussian-process model of a hybrid's correction to the bands, 3 runs: 2 s each on 4 vCPUs, summing to 6 s.", "HSE06+SOC single point with band energies, 2 runs (8 atoms, 3×3×3 k-mesh, light settings): 2.4 min (bands at 12 k-points) and 3.7 min (bands at 18 k-points) on 16 vCPUs (AMD EPYC).", "BoltzTraP2, band interpolation and Boltzmann transport (8 atoms, 12 bands, 139 irreducible k-points): 13 s on 4 vCPUs (AMD EPYC).", "BoltzTraP2, band interpolation and search for valleys (8 atoms, 12 bands, 139 irreducible k-points): 9 s on 4 vCPUs (AMD EPYC).", "Together these used 2.1 vCPU-hours."]}}